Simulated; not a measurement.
{"formula": "In2S3", "space_group": "Cc", "property": "surface energy and band edges", "of": {"face": "(0 2 1)", "terminations": ["S, with InS at 0.62 Å beneath it as cut", "S, with S at 0.74 Å and In at 1.04 Å beneath it as cut"]}, "method": {"name": "r²SCAN+rVV10 on a slab", "program": "dft"}, "notes": ["The cut breaks 5.0 In–S (2.50 to 2.52 Å) bonds per nm², for the two new faces together.", "The slab's two sides differ, so its energy and stress are their means, and any pair of numbers is in the order of the terminations.", "The slab is bare and stoichiometric. A learned potential (PET-OMat) chose its cut.", "The remaining notes are on the crystal's structure and ground state.", "The gap in r²SCAN+rVV10 is typically 20 to 30% too narrow, by our tests."], "caution": "Some of these results are doubtful; see the notes after them.", "values": {"mean_surface_energy_J_per_m2": null, "ionisation_energy_eV": null, "electron_affinity_eV": null}, "structure": {"cell": {"a": 6.851, "b": 11.776, "c": 6.816, "beta": 109.52}, "sites": [["In", "4a", 0, 0.083, 0], ["In", "4a", 0.0281, 0.2594, 0.5038], ["S", "4a", 0.1298, 0.4236, 0.354], ["S", "4a", 0.1426, 0.2602, 0.8926], ["S", "4a", 0.167, 0.0824, 0.3885]], "relaxed_in": "r²SCAN+rVV10", "starting_structure": "a calculated one from the Alexandria database", "slab": {"atoms": 50, "thickness_A": 21.7, "surface_cell": {"a": 6.85, "b": 8.79, "gamma": 97.5}}}, "ground_state": {"method": "r²SCAN+rVV10", "program": "dft", "energy_above_hull_meV_per_atom": 67, "magnetic_order": "none"}, "notes_on_the_results": {"notes": ["As cut, the slab has an electric field inside, from a polar cut or from charge that passes between its sides, and it wasn't relaxed. Another termination of this face needn't have one. Such a field tilts a slab's levels, and makes its energy depend on its thickness. So its figures are unreliable, and none is given as a value.", "The remaining notes are on the crystal's structure and ground state.", "The crystal lies 67 meV per atom above another structure of this formula, a measured one (COD 4000813) in space group I4_1/amd."], "on_the_method": {"known_error": "None applies, since it gives no value."}}, "run_times": {"this_property": ["The learned potential PET-OMat, first guess at the structure, which DFT may not use (10 atoms): 7 s on 4 vCPUs (AMD EPYC).", "The learned potential PET-OMat, screening and relaxations of candidate slabs, 4 runs (at most 128 atoms): from 48 s (1 face) to 10 min (14 faces) on 16 vCPUs, summing to 15 min.", "r²SCAN+rVV10 single point, 24 runs: from 9 s (10 atoms, 150 k-points) to 5.4 min (100 atoms, 28 k-points, cell with vacuum) on 16 vCPUs, summing to 31 min.", "r²SCAN+rVV10 single point, 6 runs: from 8 s (10 atoms, 54 k-points) to 26 s (20 atoms, 30 k-points) on 4 vCPUs (AMD EPYC), summing to 83 s.", "r²SCAN+rVV10 relaxation in a fixed cell, 5 runs (cell with vacuum): from 18 s (30 atoms, 9 k-points, 4 steps) to 87 s (40 atoms, 36 k-points, 5 steps) on 16 vCPUs (AMD EPYC), summing to 3.6 min.", "r²SCAN+rVV10 single point with band energies, 2 runs (40 atoms, bands at 20 k-points, cell with vacuum): 35 s (9 k-points) and 1.8 min (64 k-points) on 16 vCPUs (AMD EPYC).", "r²SCAN+rVV10 single point with band energies, 2 runs (10 atoms, bands at 1 k-point): 6 s (3×3×3 k-mesh) and 8 s (36 k-points) on 4 vCPUs (AMD EPYC).", "HSE06 single point, 3 runs: from 12 s (10 atoms, 36 k-points) to 82 s (30 atoms, 9 k-points, cell with vacuum) on 16 vCPUs (AMD EPYC), summing to 1.9 min.", "Together these used 14 vCPU-hours.", "These runs were for 7 cuts of its faces together."]}}